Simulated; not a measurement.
{"formula": "Cu2HgGeS4", "space_group": "Pmn2_1", "property": "point defect", "of": {"defect": "N on S's site", "site": ["S", "2a", 0, 0.7088, 0.6479]}, "method": {"name": "HSE06 supercell at one k-point, with the atoms held where r²SCAN left them after a search in PBEsol, and corrected for its size", "program": "VASP 6.6.1, with our DFT code for the band gap and the permittivities, and pydefect 0.10.1 for the correction", "known_error": "Only two deep acceptors' levels were checked, which were 0.06 and 0.13 eV deeper than measured."}, "notes": ["Only the nearest neighbours are listed, so longer bonds may be left out.", "The remaining notes are on the crystal's structure and ground state.", "r²SCAN puts Cu's and Ag's filled d levels too high, so such a compound's gap is typically 0.6 to 1.1 eV too narrow, and can close."], "caution": "Some of these results are doubtful; see the notes after them.", "structure": {"cell": {"a": 7.704, "b": 6.544, "c": 6.316}, "sites": [["Cu", "4b", 0.2495, 0.1698, 0], ["Hg", "2a", 0, 0.3448, 0.4947], ["Ge", "2a", 0, 0.6776, 0.0033], ["S", "2a", 0, 0.3432, 0.091], ["S", "2a", 0, 0.7088, 0.6479], ["S", "4b", 0.2297, 0.8446, 0.1382]], "relaxed_in": "r²SCAN", "starting_structure": "a calculated one from the Materials Project"}, "values": {"host_band_gap_eV": 1.19, "stable_charges": [0, -1], "transition_levels": [{"charges": "0/-1", "above_valence_band_eV": null, "below_conduction_band_eV": null}]}, "ground_state": {"method": "r²SCAN", "program": "our DFT code", "energy_above_hull_meV_per_atom": 1, "magnetic_order": "none"}, "notes_on_the_results": {"notes": ["Charges from +1 to −1 were calculated, in a supercell of 64 atoms whose images lie 11.9 Å apart. There, at one mean-value k-point, away from Γ, VASP relaxed ten defect structures with PBEsol, and then, with r²SCAN, the best at each charge that the defect held. A relaxation stops, often at its first step in the second functional, once it is predicted to gain under 4 meV more in the first or 8 meV in the second, and that gain is counted. One that runs out of steps may have up to 50 meV left. The size correction (after Kumagai and Oba) uses a static permittivity of 11.6 to 15.2 by axis, from our DFT code's perturbation theory with r²SCAN. That functional gives this crystal a direct gap of only 0.36 eV, so the permittivity is a rough one, from a coarse k-mesh that avoids the points of high symmetry. Of three sites it is on the one that is lowest at a charge of −1, by 0.01 and 0.02 eV in PBEsol. Its other charges were started only there, and on another site its levels may differ.", "VASP then ran HSE06 on two of the defect's structures and on the perfect cell, with the atoms held. Those are the states that were stable in r²SCAN or might become so, and the hybrid hasn't tested any other charge. The valence-band top is the perfect cell's highest level, moved by r²SCAN's step from its k-point to the true top, and the gap of 1.2 eV is HSE06's by our DFT code. These values leave out spin–orbit coupling, which narrows the ground state's gap by 0.02 eV.", "A carrier that is widely spread in r²SCAN isn't shown to be localised in the hybrid. In so small a cell its exchange with itself and the size correction then make its level too deep, so that isn't settled. In our tests such acceptors came out 0.15 to 0.35 eV deeper than measured.", "As the Fermi level rises through the gap, the defect's charge goes from 0 to −1. (0/−1) isn't settled, and came out 0.32 eV above the valence-band top and 0.86 eV below the conduction-band bottom. No positive state was found to be stable in the gap.", "Counting from the valence-band top, the study from r²SCAN's energies, in the same gap, has (0/−1) at 0.06 eV.", "At a charge of −1, it has 1 Ge at 1.83 Å, 2 Cu at 1.99 Å and 1 Hg at 2.22 Å, where S had 1 Ge at 2.25 Å, 2 Cu at 2.29 Å and 1 Hg at 2.57 Å. At a charge of 0, with one unpaired electron and 66% of the atoms' spin on two Cu and one N, it has 1 Ge at 1.84 Å, 2 Cu at 1.98 Å and 1 Hg at 2.23 Å, where S had 1 Ge at 2.25 Å, 2 Cu at 2.29 Å and 1 Hg at 2.57 Å.", "Another form of this crystal is 2 meV per atom lower, so this one may be unstable to a distortion that this supercell can't hold."]}, "run_times": {"this_property": ["Our DFT code, r²SCAN single point (16 atoms, 36 k-points): 14 s on 4 vCPUs (AMD EPYC).", "Our DFT code, HSE06 single point with band energies (16 atoms, 54 k-points, bands at 1 k-point): 3.7 min on 16 vCPUs (AMD EPYC).", "Our DFT code, r²SCAN single point with band energies (16 atoms, 64 k-points, bands at 4 k-points): 24 s on 4 vCPUs (AMD EPYC).", "Our DFT code, r²SCAN DFPT permittivity and Born charges with their ground state (16 atoms, 36 k-points): 5.1 min on 16 vCPUs (AMD EPYC).", "Our DFT code, r²SCAN DFPT Γ-point phonons with their ground state (16 atoms, 36 k-points): 39 min on 16 vCPUs (AMD EPYC).", "pydefect, finite-size charge corrections, 10 runs: 2 to 3 s each on 4 vCPUs, summing to 23 s.", "Its runs, timed or not, include those on the perfect crystal, and the semilocal search for the defect's structures."]}}